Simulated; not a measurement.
{"formula": "Hf5Zn4Al", "space_group": "P4/mmm", "property": "Bader charges", "method": {"name": "r²SCAN, with Bader's analysis of the density", "program": "our DFT code", "known_error": "In our tests on over 100 crystals, our DFT code's and VASP's mean charges of an element differed by 0.01 e in the median, and by about 0.3 e at most, in perchlorates, where our DFT code's match a calculation with all the electrons."}, "notes": ["Sites are numbered by element in the order of the structure's list, and are given only where an element's atoms differ by 0.05 e or more.", "A Bader charge is not an oxidation state: in a salt it's usually smaller, and in an alloy it also counts how the atoms share the space.", "Our own script averages the atoms' charges, and gives any maximum of the density on a bond between two like atoms of a non-metal or metalloid to those atoms.", "Electrons between the atoms, as in an electride, count as an atom's unless the density has a maximum there.", "The values leave out spin–orbit coupling."], "values": {"mean_charges_e": {"Hf": 0.97, "Zn": -1.03, "Al": -0.76}, "charges_of_unlike_sites_e": {"Hf1": 1.06, "Hf2": 1.07, "Hf3": 0.84}, "mean_basin_volumes_Å3": {"Hf": 17.0, "Zn": 18.4, "Al": 19.7}}, "structure": {"cell": {"a": 3.241, "c": 16.982}, "sites": [["Hf", "1a", 0, 0, 0], ["Hf", "2g", 0, 0, 0.1964], ["Hf", "2g", 0, 0, 0.3946], ["Zn", "2h", 0.5, 0.5, 0.0979], ["Zn", "2h", 0.5, 0.5, 0.2931], ["Al", "1d", 0.5, 0.5, 0.5]], "relaxed_in": "r²SCAN", "starting_structure": "a calculated one from the Alexandria database"}, "ground_state": {"method": "r²SCAN", "program": "our DFT code", "energy_above_hull_meV_per_atom": 55, "magnetic_order": "none"}, "run_times": {"this_property": ["Our DFT code, r²SCAN single point with Bader charges (10 atoms, 484 k-points): 49 s on 4 vCPUs (Intel Xeon)."]}}